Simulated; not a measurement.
{"formula": "FeAu2F8", "space_group": "P2_1/c", "property": "band gap", "method": {"name": "HSE06, without phonons or spin–orbit coupling", "program": "dft", "known_error": "In our tests HSE06 and r²SCAN disagreed on which magnets are half-metals, as on Co₂MnSi and Co₂FeSi, and we have no test of one spin's gap against measurement."}, "notes": ["HSE06 exaggerates a metal's splitting of the spins, and can make a half-metal of one that really has no such gap, or no moments.", "The calculation keeps the crystal's symmetry, so it could miss a gap that needs orbitals or charges to order, or atoms to pair.", "The remaining notes are on the crystal's structure and ground state.", "r²SCAN+U can choose the wrong magnetic order, or give one to a crystal that really has none."], "caution": "The crystal's structure or ground state is in some doubt; see the notes after the results.", "structure": {"cell": {"a": 5.565, "b": 5.472, "c": 10.84, "beta": 107.72}, "sites": [["Fe", "2a", 0, 0, 0], ["Au", "4e", 0.3737, 0.2113, 0.3308], ["F", "4e", 0.0729, 0.1066, 0.1795], ["F", "4e", 0.1614, 0.2124, 0.4534], ["F", "4e", 0.3144, 0.6793, 0.5259], ["F", "4e", 0.4228, 0.7072, 0.2864]], "relaxed_in": "r²SCAN+U (U = 2.5 eV on Fe)", "starting_structure": "a guess, made by putting other elements into another crystal's structure, and relaxing or resizing it with learned potentials"}, "values": {"band_gap_eV": 0.0, "gap_of_one_spin_eV": 3.45, "sizes_of_the_largest_moments_within_atomic_spheres_μB": {"Fe": 4.05, "Au": 0.25}}, "ground_state": {"method": "r²SCAN+U", "program": "dft", "energy_above_hull_meV_per_atom": 79, "band_gap_eV": 0.0, "band_gap_with_spin_orbit_eV": 0.0, "magnetic_order": "ferromagnetic"}, "notes_on_the_results": {"notes": ["It is a half-metal in HSE06: the majority spin has a gap of 3.45 eV, with the Fermi level about 2.2 eV above the gap's lower edge.", "In r²SCAN+U it is a half-metal too.", "The remaining notes are on the crystal's structure and ground state.", "The ground state's Fermi level lies about 0.4 eV above a gap of about 1.0 eV, with 2 electrons between them for every 22 atoms.", "The crystal comes out as a metal with its U, which suits insulators: a U favours moments, and an order of charges or orbitals that would open a gap can be missed."]}, "run_times": {"this_property": ["HSE06 single point with band energies (22 atoms, 60 k-points, bands at 13 k-points, spin-polarised): 2.3 min on 16 vCPUs (AMD EPYC).", "HSE06 single point with band energies (22 atoms, 60 k-points, bands at 13 k-points, spin-polarised): 82 s on 32 vCPUs (AMD EPYC).", "PBEsol+U single point, 2 runs (22 atoms, 12 k-points, spin-polarised): 10 to 11 s each on 4 vCPUs (AMD EPYC).", "PBEsol+U search for the lowest filling of the orbitals (22 atoms, 12 k-points, spin-polarised, light settings): 14 s on 4 vCPUs (AMD EPYC).", "Together these used 82 vCPU-minutes."]}}